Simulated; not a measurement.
{"formula": "CoCrN2", "space_group": "R3m", "property": "optical response and colour of a metal", "method": {"name": "r²SCAN", "program": "dft", "known_error": "In our tests on 21 metals, its reflectance near 633 nm missed the measured one by 4 percentage points in the median, but by 19 to 28 in copper, TiN and AuAl₂, and in an earlier test by 38 in VN."}, "notes": ["The spectrum is that of independent particles, without local fields or spin–orbit coupling. The free electrons' damping isn't calculated, but taken as 0.1 eV. The transitions between bands are smeared by 0.1 eV, and their lifetimes, which would smooth peaks and dips, are left out.", "A reflectance is a flat surface's at normal incidence, and the colour is that of its mirror reflection in daylight. They and ε are means over polarisations. The film is free-standing and has that mean ε, and the sunlight is AM1.5G. The sphere is far smaller than the wavelength, and a value for a range is a mean over photon energy.", "These are the figures of the magnetic order that is given, and can change much with that order. The plasma energy and colour can be far off if the moments are false.", "The lowest plasmon is taken as the first energy at which ε₁ rises through zero with an ε₂ under 2, or under 5 if that zero is sharp. The strongest peak of energy loss can lie far higher. Over 8 eV ε₁ often grazes zero, so the plasmon can be many eV wide, and another zero could have counted. Its energy hasn't been tested against measurement.", "The remaining notes are on the crystal's structure and ground state.", "r²SCAN can give a metal moments that are too large, or that the real one lacks, and can choose the wrong order.", "r²SCAN puts the magnetic metals Cr, Fe and Co too low in energy beside many of their compounds, so this crystal's energy above the hull may be too high."], "values": {"unscreened_plasma_energy_of_free_electrons_eV": 3.04, "least_unscreened_plasma_energy_over_polarisations_eV": 2.11, "polarisation_of_plasmon_and_onset": "across c", "lowest_plasmon_eV": 10.36, "interband_onset_eV": null, "reflectance_percent": {"450 nm": 47, "550 nm": 49, "633 nm": 50, "650 nm": 49}, "permittivity_at_633_nm": {"ε1": 2.8, "ε2": 18}, "interband_ε2": {"0.5 eV": 39, "0.75 eV": 14, "1 eV": 18, "1.25 eV": 22, "1.5 eV": 28, "2 eV": 18, "3 eV": 12, "5 eV": 5.1}, "colour_CIELAB": {"L*": 76, "a*": 0, "b*": 3, "C*": 3}, "sunlight_absorbed_by_an_opaque_piece_percent": 48, "daylight_through_a_10_nm_film_percent": 27, "width_of_hyperbolic_range_eV": 0.0, "absorption_of_a_small_sphere_in_water_um2_per_um3": {"400 to 700 nm": 17, "700 to 1350 nm": 4.8}, "mean_interband_ε2_from_800_to_2500_nm": 21}, "structure": {"cell": {"a": 3.104, "c": 14.787}, "sites": [["Co", "3a", 0, 0, 0], ["Cr", "3a", 0, 0, 0.4937], ["N", "3a", 0, 0, 0.3704], ["N", "3a", 0, 0, 0.8686]], "relaxed_in": "r²SCAN", "starting_structure": "a calculated one from the Alexandria database"}, "ground_state": {"method": "r²SCAN", "program": "dft", "energy_above_hull_meV_per_atom": 125, "magnetic_order": "ferrimagnetic"}, "notes_on_the_results": {"notes": ["The free electrons' plasma energy is 3.04 eV (3.4 across c and 2.1 along c). The plasmon is given for light polarised across c, where the crystal conducts best. That polarisation's ε₁ first rises through zero at 0.87 eV, but with an ε₂ of 17 that is too damped to count as a plasmon. The lowest zero that is sharp, or has little loss, is the plasmon at 10.36 eV.", "Up to 8 eV, the mean ε₂ of the transitions between bands has local peaks of 28 at 1.5 eV and 6.7 at 5.6 eV. For light polarised across c, the ε₂ of the transitions between bands is already over 1 at 0.3 eV, the lowest energy that is looked at, so no onset is given. A clear window, in which it stays under 1 just above the plasmon, is looked for only where the plasmon lies under 5 eV.", "At 633 nm, depending on the polarisation, it reflects 50% across c and 48% along c, a contrast of 3 points by the unrounded values.", "The absorption of a small sphere of it in water has no strong, clear peak between 0.5 and 5 eV, but rises to 60 μm² per μm³ by 5 eV. The sphere's plasmon needs ε₁ near −3.5 and a small ε₂.", "From 4.59 eV to 6.79 eV, ε₁ is negative for one polarisation and positive for another, and that is the widest of several such stretches. But to count as hyperbolic it has to be larger in size than ε₂ in both, and no such range is 0.05 eV wide. Within that stretch it comes nearest at 4.91 eV, where ε is 1.6 + 4.7i across c and −1.9 + 5.6i along c.", "The remaining notes are on the crystal's structure and ground state.", "Another structure of this formula, one from our own calculations in space group P-4m2, lies 39 meV per atom below the crystal."]}, "run_times": {"this_property": ["r²SCAN single point with independent-particle optics (4 atoms, 6,912 k-points, 46 bands, k·p interpolation between the k-points, spin-polarised): 50 s on 16 vCPUs (AMD EPYC)."]}}